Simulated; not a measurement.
{"material": "amorphous SiO₂/largely crystalline HfO₂ with an oxide layer of 75% Sm and 25% Ti", "family": "dipole layers between amorphous silica and largely crystalline hafnia", "design": {"dopant": "Ti", "codopant": "Sm", "share": 75}, "added_cations_1e14_per_cm2": {"Sm": 5.44, "Ti": 1.81}, "method": "Learned potentials made this structure. NEP89 quenched the two films, and PET-MAD relaxed them, and then, with every mass set to 25 u, melted the middle of the stack at 5000 K, held it at 3200 K for 4.5 ps, cooled it to 1400 K in 9 ps and then to 100 K, and relaxed it. r²SCAN in our DFT code at 500 eV (PAW, Γ point, dipole correction) then relaxed it for up to 12 steps, towards 0.12 eV/Å. Atoms tagged 0 stayed where the potentials put them, and those tagged 2 moved as one body. The undoped stacks' and crystalline oxides' values were calculated beforehand in our DFT code, with the same PAW files. A threshold shift is the vacuum step of a blank, which is the same stack with a layer of HfO₂, less this stack's. The learned potential is poor for open 4f shells, so it melted Y in place of Sm, and only the DFT relaxation tells the two apart. There Sm is trivalent, with its 4f electrons held in the core, so their levels are left out of the gap.", "check_against_measurements": "This method missed its check: for six elements, differences between mean shifts were 0.32 V off, where 0.25 was allowed and predicting no change gives 0.44. That supports a large change's direction, and not its size. The other quantities are unchecked. No measured shift was compared for Sm. Measured with Ti alone, in other stacks: about +0.25 V for 1 nm of its oxide (Maeng et al., Applied Physics Letters 96, 082905, 2010).", "limits": "There is no silicon channel, gate metal or fixed charge, and the layer was put at the interface by hand. The potentials have no explicit long-range electrostatics. PET-MAD's energies favour large dipoles more than r²SCAN's do, so it probably exaggerates differences between layers. The slab's free faces can set its gap. The melt's height is fixed by an assumed volume for each oxide, which the added thickness mostly repeats.", "note": "This is one small glass. Its step scatters from glass to glass by 0.6 to 1.2 V, depending on the layer, so only the mean of many is a prediction. A state's shares are as our DFT code divides it among the atoms, and another division would give other shares.", "caution": "Some of these results are doubtful; see the notes after them.", "zero_of_the_shifts": "The blank only adds HfO₂ to HfO₂, which should shift nothing, yet its vacuum step lies 0.26 ± 0.05 V from that of the stack with no layer, for an unknown cause. So the zero of these shifts is unsure by about that much, and those from the blank were mostly more negative than the measured ones.", "threshold_shift_of_all_cells_V": {"mean": -0.375, "standard_error": 0.073, "cells": 128, "mean_from_the_stack_with_no_layer": -0.11}, "r2SCAN": {"vacuum_step_hafnia_less_silica_eV": -0.862, "slab_gap_eV": 3.748, "highest_filled_state_shares": {"O": 0.95, "Si": 0.02, "Hf": 0.01, "Ti": 0.0, "Sm": 0.01}, "lowest_empty_state_shares": {"O": 0.24, "Si": 0.01, "Hf": 0.03, "Ti": 0.7, "Sm": 0.02}, "threshold_shift_V": -0.663, "largest_force_left_eV_per_angstrom": 0.15, "dopants": {"Sm": {"effective_coordination_number": 5.09, "oxygen_bond_angstrom": 2.311, "share_of_its_oxygens_on_Si": 0.4, "share_of_its_oxygens_on_Hf": 0.6}, "Ti": {"effective_coordination_number": 4.54, "oxygen_bond_angstrom": 1.895, "share_of_its_oxygens_on_Si": 0.4, "share_of_its_oxygens_on_Hf": 0.7}}, "Si_O_Si_bridges": 40, "oxygens_on_one_Si": 16, "O_O_bonds": 0}, "structure_from_the_learned_potentials": {"cell_angstrom": [10.5, 10.5, 29.0], "elements": "O Si Si O O O Si O O O O Si O Si Si O Si Si O O O Si Si O O O O O O O O O Si O O O Si Si O O O Si O O O O Si O Si O Si O O O O Si O O Si Si O O Si Si O O Si O Si O O O Hf O O Hf O O Hf O O O Hf Hf Hf O O Hf O O Hf O O Hf O O O Hf O O O O O O Hf Hf O O O O O O O O O O O Hf Hf O O O O O O Hf Hf O O Hf O O Hf Hf Hf O O O O Hf O Hf Hf Hf O O O Ti O Sm O Ti O O O Sm Sm O O Sm O O Sm Sm O", "tags": "110111100111101011111011101101111001010000000011000001100111110010010000122122112221122122111222111111122111211212221221112122122211222221111221111111111111111111111", "positions_angstrom": [[1.212, 2.445, 9.74], [1.652, 8.015, 9.395], [0.545, 3.571, 8.785], [7.047, 2.282, 12.19], [0.035, 4.697, 9.873], [4.423, 2.515, 12.343], [5.651, 1.584, 11.845], [4.433, 6.752, 5.198], [5.133, 9.379, 5.694], [5.59, 7.852, 13.105], [4.762, 5.434, 9.461], [5.69, 6.363, 13.79], [5.791, 5.324, 12.537], [8.955, 9.348, 6.834], [5.021, 9.391, 13.26], [5.259, 4.156, 5.254], [9.965, 6.117, 10.511], [7.049, 9.443, 15.465], [0.746, 9.046, 12.699], [5.648, 0.002, 12.305], [3.598, 2.852, 16.46], [8.358, 6.497, 8.088], [2.056, 9.616, 11.972], [2.7, 5.374, 12.83], [1.217, 2.742, 14.536], [4.256, 7.725, 7.635], [8.655, 6.506, 9.64], [4.307, 6.178, 14.699], [6.817, 6.023, 8.012], [9.772, 0.801, 10.39], [9.476, 5.914, 12.009], [5.556, 9.754, 14.771], [6.312, 0.727, 9.144], [9.848, 2.943, 7.81], [9.446, 10.3, 8.048], [3.376, 9.481, 13.011], [4.066, 5.213, 5.632], [10.246, 2.609, 13.82], [5.896, 3.523, 7.664], [5.955, 1.586, 5.739], [10.474, 4.151, 5.521], [6.244, 3.152, 6.118], [1.408, 8.662, 7.871], [2.59, 8.597, 5.631], [10.284, 9.016, 5.909], [8.441, 7.936, 7.408], [2.66, 6.043, 14.289], [5.355, 1.422, 10.21], [6.064, 0.06, 6.352], [7.864, 3.404, 5.932], [1.165, 8.214, 6.338], [2.559, 4.74, 5.184], [1.379, 4.453, 7.687], [7.351, 10.062, 9.76], [1.748, 0.682, 11.608], [1.242, 4.994, 6.136], [0.971, 6.608, 6.167], [2.564, 6.659, 9.266], [0.558, 1.579, 11.001], [8.661, 0.469, 9.278], [9.933, 6.724, 15.614], [6.857, 4.231, 10.057], [9.262, 3.897, 6.596], [3.867, 6.323, 8.425], [2.375, 8.983, 10.482], [5.434, 0.229, 7.852], [4.122, 8.143, 6.037], [0.379, 7.416, 10.158], [6.134, 4.733, 8.725], [9.126, 5.378, 7.238], [7.634, 10.082, 6.195], [3.843, 5.244, 7.231], [3.773, 2.285, 18.539], [5.447, 7.662, 21.999], [5.445, 10.386, 21.806], [10.388, 2.448, 18.434], [8.946, 7.662, 21.998], [7.198, 5.176, 23.76], [3.65, 7.529, 18.498], [7.057, 3.329, 16.332], [8.949, 10.385, 21.806], [0.196, 2.735, 23.81], [8.946, 3.883, 23.387], [9.008, 5.081, 19.697], [7.101, 1.976, 17.831], [3.695, 5.177, 23.761], [8.944, 2.412, 21.998], [10.364, 8.103, 14.283], [3.695, 7.985, 23.813], [7.196, 2.734, 23.816], [8.987, 10.09, 19.605], [0.536, 1.202, 16.709], [8.698, 6.121, 17.969], [8.948, 9.132, 23.389], [0.197, 7.984, 23.812], [0.197, 10.427, 23.763], [6.866, 8.09, 16.309], [1.856, 4.871, 19.687], [3.738, 6.308, 20.172], [7.274, 8.933, 19.883], [7.113, 6.034, 20.055], [8.867, 8.829, 17.939], [0.304, 9.046, 19.537], [0.195, 5.177, 23.761], [1.947, 3.882, 23.387], [7.233, 7.67, 18.22], [10.434, 3.818, 16.794], [5.359, 0.904, 18.091], [7.196, 10.425, 23.763], [3.79, 1.046, 20.227], [5.615, 3.423, 18.464], [8.948, 5.136, 21.803], [5.139, 6.016, 17.927], [1.947, 10.385, 21.806], [5.447, 5.136, 21.804], [5.447, 2.411, 22.0], [7.19, 0.989, 20.013], [5.447, 3.883, 23.387], [7.196, 6.547, 22.287], [2.271, 8.684, 17.559], [3.622, 3.798, 19.954], [0.134, 6.303, 20.076], [1.947, 2.411, 21.998], [0.136, 3.816, 19.939], [3.696, 2.735, 23.813], [3.696, 1.296, 22.289], [5.288, 4.986, 19.711], [7.197, 7.984, 23.814], [1.945, 5.136, 21.804], [1.947, 9.132, 23.388], [8.469, 3.337, 18.762], [3.569, 8.96, 19.968], [0.195, 6.546, 22.286], [5.447, 9.133, 23.389], [0.195, 1.296, 22.288], [1.946, 7.663, 21.996], [3.696, 10.426, 23.764], [2.562, 0.68, 18.113], [7.454, 0.34, 16.257], [1.962, 10.131, 19.71], [7.636, 1.641, 8.717], [7.195, 1.297, 22.289], [3.696, 6.547, 22.286], [5.48, 10.127, 19.697], [0.219, 1.066, 20.047], [5.364, 8.603, 18.312], [8.97, 0.957, 17.988], [1.709, 3.477, 16.156], [2.041, 6.167, 18.192], [8.713, 4.919, 15.837], [1.877, 3.243, 18.245], [9.458, 0.281, 15.996], [6.767, 5.743, 14.839], [9.204, 3.83, 13.982], [9.579, 1.273, 14.506], [5.209, 4.476, 16.254], [2.208, 10.375, 16.205], [2.264, 5.056, 15.544], [1.811, 7.384, 14.452], [4.088, 4.415, 11.565], [10.47, 2.506, 12.192], [0.302, 9.369, 15.772], [7.807, 4.264, 12.032], [0.217, 7.511, 17.737], [8.493, 9.247, 14.654]]}, "structure_after_r2SCAN": {"cell_angstrom": [10.5, 10.5, 29.0], "elements": "O Si Si O O O Si O O O O Si O Si Si O Si Si O O O Si Si O O O O O O O O O Si O O O Si Si O O O Si O O O O Si O Si O Si O O O O Si O O Si Si O O Si Si O O Si O Si O O O Hf O O Hf O O Hf O O O Hf Hf Hf O O Hf O O Hf O O Hf O O O Hf O O O O O O Hf Hf O O O O O O O O O O O Hf Hf O O O O O O Hf Hf O O Hf O O Hf Hf Hf O O O O Hf O Hf Hf Hf O O O Ti O Sm O Ti O O O Sm Sm O O Sm O O Sm Sm O", "tags": "110111100111101011111011101101111001010000000011000001100111110010010000122122112221122122111222111111122111211212221221112122122211222221111221111111111111111111111", "positions_angstrom": [[1.279, 2.449, 9.696], [1.666, 8.004, 9.352], [0.545, 3.571, 8.785], [6.798, 2.163, 12.235], [0.083, 4.712, 9.918], [4.147, 2.3, 12.317], [5.429, 1.473, 11.805], [4.433, 6.752, 5.198], [5.133, 9.379, 5.694], [5.294, 7.688, 12.566], [4.76, 5.4, 9.422], [5.328, 6.19, 13.234], [5.207, 5.105, 12.044], [8.955, 9.348, 6.834], [4.817, 9.197, 12.99], [5.259, 4.156, 5.254], [9.993, 6.16, 10.511], [6.916, 9.026, 15.046], [0.573, 9.02, 12.507], [5.4, -0.146, 12.062], [3.321, 2.483, 16.061], [8.358, 6.497, 8.088], [1.917, 9.578, 11.884], [2.308, 5.102, 12.563], [1.047, 2.519, 14.223], [4.256, 7.725, 7.635], [8.652, 6.452, 9.657], [4.045, 6.136, 14.272], [6.817, 6.023, 8.012], [9.778, 0.733, 10.309], [9.614, 6.26, 12.076], [5.386, 9.376, 14.487], [6.28, 0.765, 9.136], [9.848, 2.943, 7.81], [9.446, 10.3, 8.048], [3.163, 9.408, 12.984], [4.066, 5.213, 5.632], [10.062, 2.44, 13.555], [5.896, 3.523, 7.664], [5.955, 1.586, 5.739], [10.474, 4.151, 5.521], [6.244, 3.152, 6.118], [1.408, 8.662, 7.871], [2.59, 8.597, 5.631], [10.284, 9.016, 5.909], [8.441, 7.936, 7.408], [2.393, 5.848, 13.978], [5.272, 1.503, 10.133], [6.064, 0.06, 6.352], [7.864, 3.404, 5.932], [1.165, 8.214, 6.338], [2.559, 4.74, 5.184], [1.379, 4.453, 7.687], [7.298, 10.092, 9.77], [1.699, 0.666, 11.547], [1.242, 4.994, 6.136], [0.971, 6.608, 6.167], [2.557, 6.634, 9.259], [0.532, 1.541, 10.892], [8.615, 0.452, 9.251], [9.62, 6.481, 15.16], [6.974, 4.186, 9.944], [9.262, 3.897, 6.596], [3.867, 6.323, 8.425], [2.378, 8.982, 10.421], [5.434, 0.229, 7.852], [4.122, 8.143, 6.037], [0.352, 7.442, 10.039], [6.134, 4.733, 8.725], [9.126, 5.378, 7.238], [7.634, 10.082, 6.195], [3.843, 5.244, 7.231], [3.52, 1.992, 18.132], [5.179, 7.424, 21.569], [5.178, 10.147, 21.375], [10.118, 2.22, 18.012], [8.679, 7.423, 21.567], [6.931, 4.937, 23.33], [3.415, 7.268, 18.031], [6.681, 2.983, 15.822], [8.681, 10.146, 21.376], [-0.072, 2.496, 23.38], [8.679, 3.644, 22.957], [8.773, 4.855, 19.294], [6.819, 1.718, 17.386], [3.428, 4.938, 23.33], [8.677, 2.172, 21.567], [9.968, 7.699, 13.671], [3.428, 7.746, 23.382], [6.928, 2.496, 23.386], [8.735, 9.876, 19.186], [0.278, 1.006, 16.301], [8.503, 5.943, 17.619], [8.68, 8.893, 22.959], [-0.071, 7.745, 23.382], [-0.07, 10.188, 23.333], [6.742, 7.684, 15.924], [1.602, 4.627, 19.277], [3.491, 6.063, 19.743], [7.011, 8.723, 19.528], [6.844, 5.808, 19.618], [8.58, 8.627, 17.577], [0.086, 8.848, 19.053], [-0.072, 4.938, 23.33], [1.679, 3.643, 22.957], [7.008, 7.43, 17.892], [10.264, 3.643, 16.412], [5.117, 0.614, 17.655], [6.929, 10.186, 23.333], [3.519, 0.789, 19.801], [5.357, 3.14, 18.048], [8.68, 4.897, 21.373], [4.857, 5.729, 17.479], [1.68, 10.146, 21.376], [5.179, 4.898, 21.374], [5.179, 2.172, 21.57], [6.93, 0.782, 19.579], [5.179, 3.644, 22.957], [6.928, 6.308, 21.857], [2.151, 8.365, 16.941], [3.366, 3.547, 19.521], [-0.108, 6.05, 19.691], [1.679, 2.172, 21.568], [-0.139, 3.57, 19.514], [3.429, 2.496, 23.383], [3.428, 1.057, 21.858], [5.018, 4.726, 19.274], [6.929, 7.745, 23.384], [1.678, 4.897, 21.374], [1.679, 8.893, 22.958], [8.213, 3.191, 18.179], [3.296, 8.712, 19.483], [-0.072, 6.308, 21.856], [5.18, 8.894, 22.959], [-0.073, 1.057, 21.857], [1.678, 7.424, 21.566], [3.429, 10.187, 23.334], [2.309, 0.382, 17.647], [7.323, -0.059, 15.805], [1.712, 9.927, 19.285], [7.62, 1.643, 8.689], [6.928, 1.058, 21.859], [3.428, 6.308, 21.856], [5.223, 9.858, 19.272], [-0.052, 0.846, 19.628], [5.151, 8.332, 17.896], [8.705, 0.746, 17.578], [1.519, 3.237, 15.833], [1.805, 5.896, 17.781], [8.365, 4.692, 15.643], [1.633, 2.955, 17.864], [9.301, 0.062, 15.597], [6.564, 5.504, 14.065], [9.052, 3.668, 13.759], [9.395, 1.039, 14.057], [4.789, 4.197, 15.733], [2.008, 10.092, 15.592], [2.276, 4.79, 15.245], [1.482, 7.129, 14.14], [3.494, 4.009, 11.174], [10.371, 2.537, 11.95], [-0.041, 9.118, 15.346], [7.452, 4.216, 12.09], [0.007, 7.324, 17.157], [8.174, 8.79, 14.024]]}, "notes_on_the_results": {"known_limit": "Where our DFT code holds a lanthanide's 4f shell in the core, it uses pslibrary's PAW files with an added f projector. That projector was set by agreement with VASP, so a repeat in VASP isn't wholly independent. "}, "run_times": ["melt and quench of 2 cells with the learned potential PET-MAD, 64 runs (165 atoms): 2,816 to 5,030 s each on 4 vCPUs (AMD EPYC, Intel Xeon).", "r²SCAN relaxation in our DFT code, 128 runs (165 atoms): 167 to 1,316 s each on 16 vCPUs (AMD EPYC, Intel Xeon).", "HSE06 single point in our DFT code, 4 runs (165 atoms): 504 to 948 s each on 16 vCPUs (AMD EPYC, Intel Xeon)."]}